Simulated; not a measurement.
{"material": "amorphous SiO₂/largely crystalline HfO₂ with an oxide layer of 50% Mg and 50% Y", "family": "dipole layers between amorphous silica and largely crystalline hafnia", "design": {"dopant": "Mg", "codopant": "Y", "share": 50}, "added_cations_1e14_per_cm2": {"Mg": 3.63, "Y": 3.63}, "method": "Learned potentials made this structure. NEP89 quenched the two films, and PET-MAD relaxed them, and then, with every mass set to 25 u, melted the middle of the stack at 5000 K, held it at 3200 K for 4.5 ps, cooled it to 1400 K in 9 ps and then to 100 K, and relaxed it. r²SCAN at 500 eV (PAW, Γ point, dipole correction) then relaxed it for up to 12 steps, towards 0.12 eV/Å. Atoms tagged 0 stayed where the potentials put them, and those tagged 2 moved as one body. The undoped stacks' and crystalline oxides' values were calculated beforehand in the DFT code, with the same PAW files. A threshold shift is the vacuum step of a blank, which is the same stack with a layer of HfO₂, less this stack's.", "check_against_measurements": "This method missed its check: for six elements, differences between mean shifts were 0.32 V off, where 0.25 was allowed and predicting no change gives 0.44. That supports a large change's direction, and not its size. The other quantities are unchecked. Measured with Y alone, in other stacks: −0.14 V for 0.1 nm of its oxide, and −0.22 V for 0.7 nm (Zheng et al., IEEE Transactions on Electron Devices, 2022).", "limits": "There is no silicon channel, gate metal or fixed charge, and the layer was put at the interface by hand. The potentials have no explicit long-range electrostatics. PET-MAD's energies favour large dipoles more than r²SCAN's do, so it probably exaggerates differences between layers. The slab's free faces can set its gap. The melt's height is fixed by an assumed volume for each oxide, which the added thickness mostly repeats.", "note": "This is one small glass. Its step scatters from glass to glass by 0.6 to 1.2 V, depending on the layer, so only the mean of many is a prediction. A state's shares are as the DFT code divides it among the atoms, and another division would give other shares.", "zero_of_the_shifts": "The blank only adds HfO₂ to HfO₂, which should shift nothing, yet its vacuum step lies 0.26 ± 0.05 V from that of the stack with no layer, for an unknown cause. So the zero of these shifts is unsure by about that much, and those from the blank were mostly more negative than the measured ones.", "threshold_shift_of_all_cells_V": {"mean": -0.422, "standard_error": 0.072, "cells": 128, "mean_from_the_stack_with_no_layer": -0.158}, "r2SCAN": {"vacuum_step_hafnia_less_silica_eV": -1.094, "slab_gap_eV": 3.866, "highest_filled_state_shares": {"O": 0.95, "Si": 0.0, "Hf": 0.04, "Y": 0.0, "Mg": 0.0}, "lowest_empty_state_shares": {"O": 0.4, "Si": 0.0, "Hf": 0.59, "Y": 0.01, "Mg": 0.01}, "threshold_shift_V": -0.583, "largest_force_left_eV_per_angstrom": 0.108, "dopants": {"Mg": {"effective_coordination_number": 4.16, "oxygen_bond_angstrom": 2.018, "share_of_its_oxygens_on_Si": 0.36, "share_of_its_oxygens_on_Hf": 0.86}, "Y": {"effective_coordination_number": 4.92, "oxygen_bond_angstrom": 2.248, "share_of_its_oxygens_on_Si": 0.32, "share_of_its_oxygens_on_Hf": 0.74}}, "Si_O_Si_bridges": 43, "oxygens_on_one_Si": 10, "O_O_bonds": 0}, "structure_from_the_learned_potentials": {"cell_angstrom": [10.5, 10.5, 29.0], "elements": "O O O O Si O O Si Si Si O O Si O O O O Si Si O O O O O Si Si O Si O O O O O Si Si Si O Si Si Si Si O O O O O O Si O O O O O O O O O O Si Si Si O O Si O O Si O O O Si O O O Hf O O Hf O O O Hf O O Hf O Hf Hf O O O O Hf Hf Hf O O O Hf Hf O O O O O O O Hf Hf Hf Hf O O Hf Hf O O O O Hf O O Hf Hf O Hf O Hf O O O Hf O O O O O O Hf O O O O O Y Y O Mg O Mg Mg O O O O O O O O Y Mg Y", "tags": "010010111110011101101110100110101000000001110010011010100001000001101110212112121222212221121112211222222211111112221111121121121212121222221211111111111111111111", "positions_angstrom": [[6.782, 2.084, 7.684], [8.773, 8.708, 10.957], [2.41, 1.189, 8.482], [6.141, 0.869, 5.445], [2.614, 4.364, 11.407], [6.708, 7.78, 6.713], [6.36, 4.834, 11.982], [0.555, 2.422, 11.483], [0.057, 5.044, 9.991], [5.857, 6.201, 11.323], [2.282, 1.229, 15.739], [4.824, 8.987, 5.566], [7.979, 6.825, 7.131], [3.596, 8.882, 13.382], [3.617, 3.744, 10.24], [1.475, 5.348, 10.76], [10.348, 5.186, 8.366], [2.47, 0.434, 9.94], [8.498, 7.334, 10.08], [9.706, 1.882, 8.087], [1.853, 3.137, 12.125], [6.082, 1.379, 9.941], [9.532, 6.178, 10.552], [5.014, 4.557, 7.882], [5.354, 0.949, 11.303], [10.426, 5.354, 6.751], [1.465, 5.712, 6.299], [0.785, 1.104, 16.509], [2.121, 9.392, 9.536], [2.702, 5.34, 8.577], [10.294, 3.476, 10.478], [10.083, 3.88, 6.194], [10.118, 2.122, 12.784], [9.359, 0.531, 8.921], [7.016, 2.098, 6.072], [4.957, 0.007, 6.173], [5.346, 5.989, 5.623], [6.513, 0.741, 8.541], [1.21, 9.049, 8.205], [5.143, 7.518, 6.233], [9.977, 2.309, 6.54], [7.023, 6.97, 10.522], [8.892, 10.348, 13.097], [0.409, 2.399, 17.356], [9.336, 6.486, 6.256], [7.905, 10.429, 8.56], [1.206, 1.098, 10.764], [2.366, 6.455, 7.45], [0.948, 1.643, 6.206], [5.238, 7.187, 12.448], [3.866, 0.424, 10.8], [7.331, 5.355, 7.32], [3.543, 5.047, 12.514], [8.602, 1.874, 5.732], [5.265, 1.934, 12.518], [1.222, 7.476, 7.995], [6.362, 3.542, 5.671], [3.753, 7.246, 7.096], [2.174, 0.802, 6.886], [3.811, 1.202, 16.415], [5.979, 4.816, 6.601], [10.334, 9.829, 8.48], [5.356, 10.391, 7.77], [4.13, 4.898, 9.198], [1.809, 9.721, 6.857], [4.781, 6.044, 10.094], [9.335, 1.278, 13.886], [3.577, 0.885, 6.065], [9.044, 0.731, 10.565], [4.948, 1.966, 15.531], [8.284, 10.131, 11.542], [8.545, 7.534, 8.451], [7.627, 5.564, 21.729], [7.507, 2.612, 18.053], [2.375, 6.683, 22.026], [2.446, 6.696, 19.844], [7.598, 7.929, 17.112], [9.377, 1.432, 22.027], [1.476, 6.323, 13.871], [7.625, 8.09, 21.537], [7.584, 5.659, 18.492], [4.125, 4.1, 23.126], [4.117, 2.843, 21.542], [5.876, 8.056, 23.488], [2.375, 1.434, 22.027], [0.83, 7.691, 17.845], [5.877, 6.682, 22.02], [4.125, 9.349, 23.124], [2.378, 5.249, 23.555], [2.398, 1.63, 19.95], [7.994, 1.842, 14.54], [0.622, 8.09, 21.539], [7.642, 7.645, 19.222], [5.889, 9.082, 16.768], [3.916, 3.355, 19.299], [5.879, 5.248, 23.549], [0.624, 2.84, 21.544], [8.71, 9.449, 19.163], [7.486, 0.564, 19.018], [5.876, 1.432, 22.025], [9.376, 2.804, 23.497], [2.373, 8.056, 23.495], [5.876, 10.496, 23.552], [2.377, 10.498, 23.553], [4.125, 0.317, 21.733], [7.625, 2.84, 21.541], [5.706, 4.043, 19.903], [6.867, 2.304, 16.124], [7.6, 3.99, 19.551], [0.544, 2.628, 19.369], [4.093, 7.73, 19.486], [1.916, 5.538, 16.919], [2.824, 7.646, 15.647], [0.625, 9.345, 23.124], [7.626, 9.344, 23.122], [9.376, 10.495, 23.554], [4.499, 5.645, 14.809], [4.673, 7.48, 17.52], [5.884, 6.92, 19.998], [0.723, 6.833, 15.624], [9.554, 6.986, 19.832], [7.626, 0.315, 21.735], [3.357, 6.862, 13.621], [3.798, 5.879, 16.625], [9.375, 8.053, 23.492], [0.646, 5.723, 18.631], [9.814, 4.227, 19.426], [7.627, 4.098, 23.122], [5.835, 1.258, 19.944], [9.375, 5.247, 23.551], [4.007, 10.062, 16.384], [0.626, 4.097, 23.128], [3.975, 1.694, 17.944], [5.875, 2.808, 23.493], [6.059, 9.333, 18.884], [0.626, 0.314, 21.734], [0.628, 5.562, 21.735], [2.374, 2.807, 23.499], [9.378, 6.681, 22.022], [4.117, 8.092, 21.539], [9.312, 1.471, 19.869], [4.125, 5.566, 21.734], [6.834, 4.132, 15.425], [2.99, 9.328, 19.08], [5.335, 3.895, 13.523], [8.022, 5.805, 16.329], [4.394, 4.379, 17.686], [4.044, 0.391, 19.515], [1.979, 4.127, 19.236], [2.392, 9.497, 14.679], [5.557, 8.959, 13.173], [0.611, 8.875, 15.27], [7.106, 0.3, 16.976], [0.867, 10.376, 17.547], [9.212, 7.056, 14.974], [10.009, 5.562, 16.957], [6.543, 8.997, 14.874], [6.577, 10.206, 11.763], [10.24, 0.864, 15.201], [8.86, 9.053, 15.329], [2.289, 8.932, 17.234], [0.326, 9.026, 19.45]]}, "structure_after_r2SCAN": {"cell_angstrom": [10.5, 10.5, 29.0], "elements": "O O O O Si O O Si Si Si O O Si O O O O Si Si O O O O O Si Si O Si O O O O O Si Si Si O Si Si Si Si O O O O O O Si O O O O O O O O O O Si Si Si O O Si O O Si O O O Si O O O Hf O O Hf O O O Hf O O Hf O Hf Hf O O O O Hf Hf Hf O O O Hf Hf O O O O O O O Hf Hf Hf Hf O O Hf Hf O O O O Hf O O Hf Hf O Hf O Hf O O O Hf O O O O O O Hf O O O O O Y Y O Mg O Mg Mg O O O O O O O O Y Mg Y", "tags": "010010111110011101101110100110101000000001110010011010100001000001101110212112121222212221121112211222222211111112221111121121121212121222221211111111111111111111", "positions_angstrom": [[6.782, 2.084, 7.684], [8.774, 8.701, 10.925], [2.41, 1.189, 8.482], [6.141, 0.869, 5.445], [2.602, 4.337, 11.362], [6.708, 7.78, 6.713], [6.372, 4.794, 11.901], [0.55, 2.411, 11.449], [0.043, 5.03, 9.984], [5.872, 6.174, 11.284], [2.217, 1.191, 15.518], [4.824, 8.987, 5.566], [7.979, 6.825, 7.131], [3.528, 8.874, 13.164], [3.609, 3.717, 10.2], [1.468, 5.325, 10.725], [10.348, 5.186, 8.366], [2.468, 0.42, 9.928], [8.502, 7.322, 10.07], [9.706, 1.882, 8.087], [1.848, 3.12, 12.097], [6.08, 1.413, 9.919], [9.536, 6.173, 10.549], [5.014, 4.557, 7.882], [5.347, 0.937, 11.255], [10.426, 5.354, 6.751], [1.465, 5.712, 6.299], [0.742, 1.1, 16.337], [2.122, 9.38, 9.531], [2.702, 5.34, 8.577], [10.285, 3.46, 10.45], [10.083, 3.88, 6.194], [10.1, 2.11, 12.729], [9.359, 0.531, 8.921], [7.016, 2.098, 6.072], [4.957, 0.007, 6.173], [5.346, 5.989, 5.623], [6.513, 0.741, 8.541], [1.21, 9.049, 8.205], [5.143, 7.518, 6.233], [9.977, 2.309, 6.54], [7.029, 6.951, 10.485], [8.85, 10.334, 13.029], [0.406, 2.436, 17.125], [9.336, 6.486, 6.256], [7.905, 10.429, 8.56], [1.204, 1.076, 10.755], [2.366, 6.455, 7.45], [0.948, 1.643, 6.206], [5.267, 7.156, 12.41], [3.873, 0.404, 10.75], [7.331, 5.355, 7.32], [3.557, 5.032, 12.426], [8.602, 1.874, 5.732], [5.245, 1.898, 12.48], [1.222, 7.476, 7.995], [6.362, 3.542, 5.671], [3.753, 7.246, 7.096], [2.174, 0.802, 6.886], [3.753, 1.173, 16.187], [5.979, 4.816, 6.601], [10.334, 9.829, 8.48], [5.356, 10.391, 7.77], [4.13, 4.898, 9.198], [1.809, 9.721, 6.857], [4.771, 6.055, 10.072], [9.273, 1.273, 13.793], [3.577, 0.885, 6.065], [9.04, 0.736, 10.55], [4.88, 1.972, 15.331], [8.259, 10.118, 11.483], [8.545, 7.534, 8.451], [7.587, 5.532, 21.49], [7.46, 2.575, 17.876], [2.335, 6.651, 21.787], [2.413, 6.666, 19.594], [7.544, 7.908, 16.895], [9.337, 1.399, 21.788], [1.448, 6.301, 13.662], [7.585, 8.058, 21.298], [7.545, 5.636, 18.254], [4.085, 4.067, 22.887], [4.077, 2.81, 21.304], [5.836, 8.023, 23.25], [2.335, 1.402, 21.788], [0.779, 7.672, 17.61], [5.837, 6.649, 21.782], [4.085, 9.316, 22.885], [2.338, 5.217, 23.317], [2.358, 1.595, 19.716], [7.918, 1.849, 14.387], [0.582, 8.057, 21.301], [7.604, 7.606, 18.99], [5.839, 9.066, 16.57], [3.871, 3.313, 19.071], [5.839, 5.215, 23.31], [0.584, 2.808, 21.306], [8.668, 9.416, 18.902], [7.452, 0.535, 18.82], [5.837, 1.4, 21.787], [9.336, 2.772, 23.258], [2.333, 8.024, 23.256], [5.836, 10.464, 23.313], [2.337, 10.466, 23.314], [4.085, 0.285, 21.495], [7.585, 2.807, 21.303], [5.655, 4.039, 19.668], [6.791, 2.274, 15.977], [7.549, 3.987, 19.338], [0.51, 2.599, 19.149], [4.054, 7.714, 19.258], [1.849, 5.496, 16.683], [2.783, 7.629, 15.445], [0.586, 9.313, 22.885], [7.586, 9.312, 22.884], [9.337, 10.462, 23.315], [4.487, 5.642, 14.681], [4.643, 7.457, 17.304], [5.846, 6.897, 19.764], [0.658, 6.818, 15.396], [9.51, 6.956, 19.602], [7.586, 0.283, 21.496], [3.328, 6.867, 13.479], [3.736, 5.856, 16.456], [9.335, 8.021, 23.253], [0.595, 5.686, 18.387], [9.773, 4.196, 19.189], [7.588, 4.066, 22.883], [5.778, 1.242, 19.71], [9.335, 5.215, 23.312], [3.965, 10.04, 16.147], [0.586, 4.064, 22.89], [3.921, 1.651, 17.716], [5.835, 2.775, 23.255], [6.006, 9.318, 18.676], [0.586, 0.281, 21.495], [0.588, 5.53, 21.496], [2.335, 2.774, 23.26], [9.338, 6.648, 21.783], [4.077, 8.06, 21.301], [9.294, 1.426, 19.642], [4.085, 5.534, 21.496], [6.778, 4.096, 15.276], [2.948, 9.298, 18.846], [5.318, 3.872, 13.444], [7.964, 5.8, 16.076], [4.337, 4.314, 17.445], [3.995, 0.357, 19.286], [1.941, 4.101, 19.013], [2.32, 9.515, 14.445], [5.499, 8.96, 13.038], [0.574, 8.872, 15.077], [7.065, 0.274, 16.776], [0.832, 10.389, 17.385], [9.16, 7.066, 14.747], [9.942, 5.552, 16.721], [6.51, 9.008, 14.696], [6.56, 10.187, 11.667], [10.143, 0.829, 15.106], [8.812, 9.052, 15.182], [2.222, 8.921, 17.008], [0.28, 8.995, 19.227]]}, "run_times": ["melt and quench of 2 cells with the learned potential PET-MAD, 64 runs (162 atoms): 3,751 to 5,517 s each on 4 vCPUs (AMD EPYC).", "r²SCAN relaxation, 128 runs (162 atoms): 134 to 1,151 s each on 16 vCPUs (AMD EPYC, Intel Xeon).", "HSE06 single point, 4 runs (162 atoms): 426 to 586 s each on 16 vCPUs (AMD EPYC)."]}